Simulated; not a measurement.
{"formula": "RbBi(SCN)4", "space_group": "P2_12_12", "property": "large polarons", "method": {"name": "r²SCAN, by Fröhlich's model and Feynman's solution of it, from the band masses, the Born charges and the vibrations at Γ", "program": "dft", "known_error": "In our tests on six simple semiconductors and halides, the electrons' coupling lay within 20% of the value that follows from measurements in five (listed by Devreese, arXiv:cond-mat/0004497) and was half of it in CuCl (whose measured phonon we took from memory), and holes, edges of d or f bands and compounds of Pb, Bi or Po weren't tested."}, "notes": ["Spin–orbit coupling is left out. Where an edge is made of the levels of Bi, other than s levels, it can change that carrier's mass severalfold, and the other values change with the mass.", "Masses are in electron masses, at the polar phonons' energy from each band edge, and α is the Fröhlich coupling. The model leaves out short-range forces, which can trap a carrier whatever its α.", "Here k is in the reciprocal vectors of the cell that is given.", "The remaining notes are on the crystal's structure and ground state.", "Without spin–orbit coupling, the gap in r²SCAN of a compound of Pb, Bi or Po can be far wider than the real one, as it is in PbTe and Bi₂Te₃.", "With spin–orbit coupling a gap in r²SCAN is usually too narrow, so it needn't be nearer the real one than the gap without."], "caution": "The crystal's structure or ground state is in some doubt; see the notes after the results.", "structure": {"cell": {"a": 7.886, "b": 11.153, "c": 6.583}, "sites": [["Rb", "2a", 0, 0, 0.1547], ["Bi", "2b", 0, 0.5, 0.5347], ["C", "4c", 0.0427, 0.3657, 0.9444], ["C", "4c", 0.196, 0.7562, 0.614], ["N", "4c", 0.1263, 0.4001, 0.8056], ["N", "4c", 0.2161, 0.6516, 0.598], ["S", "4c", 0.0744, 0.6796, 0.1275], ["S", "4c", 0.1645, 0.8987, 0.6387]], "relaxed_in": "r²SCAN", "starting_structure": "a measured one from the Crystallography Open Database"}, "values": {"electron_frohlich_coupling": 5.58, "electron_polaron_binding_meV": null, "electron_polaron_mass_m_e": null, "hole_frohlich_coupling": null, "hole_polaron_binding_meV": null, "hole_polaron_mass_m_e": null, "mean_longitudinal_polar_phonon_meV": 24}, "ground_state": {"method": "r²SCAN", "program": "dft", "energy_above_hull_meV_per_atom": 250, "magnetic_order": "none"}, "notes_on_the_results": {"notes": ["ε∞ is 3.97 and ε₀ is 13.2, and 1/ε∞ − 1/ε₀, as a mean over directions, is 0.179. The longitudinal polar modes that screen most lie between 12 and 40 meV. One mean stands for them only roughly.", "Electrons, at the zone-boundary point k = (0.5, 0.5, 0.5): the conductivity mass is 1.3, and α uses ⟨√m⟩² = 1.4, over 2 bands. Summed over the polar modes, α is 5.58, and with a mean phonon of 23 meV the length √(ħ/2mω) is 10.8 Å. The polaron is bound by 144 meV, and its mass is 11. With the band's anisotropy, the coupling is taken to add to the polaron's mass as α = 6.35 would in a round band. The bands' mixing, which is left out, would make the polaron heavier. By direction and band, the masses run from about 0.73 to 6.3 or more, so one mass stands for them only roughly. The polaron's binding and mass count as no value, since so strongly coupled a carrier may well trap itself and hop, which a large polaron's model doesn't describe.", "Holes, at a point near k = (0.39, 0, 0.5): the conductivity mass is 3.2, and α uses ⟨√m⟩² = 3.5, over 2 bands. Summed over the polar modes, α is 8.81, and with a mean phonon of 23 meV the length √(ħ/2mω) is 6.9 Å. The polaron is bound by 259 meV, and its mass is 270. The bands' mixing, which is left out, would make the polaron heavier. By direction and band, the masses run from about 2.1 to 10 or more, so one mass stands for them only roughly. The polaron's binding and mass are unsure, since so strongly coupled a carrier may well trap itself and hop, which a large polaron's model doesn't describe. None of these numbers for the holes counts as a value, since in r²SCAN another valley at a point near k = (0.08, 0.45, 0), or a flat stretch of the band, lies within 0.05 eV of their edge, and the model leaves that out.", "The remaining notes are on the crystal's structure and ground state.", "The crystal's relaxation moved far from the starting structure."]}, "run_times": {"this_property": ["r²SCAN DFPT Γ-point phonons, permittivity and Born charges with their ground state (28 atoms, 18 k-points, further k-points of its own for the field's response): 96 s on 16 vCPUs (Intel Xeon).", "r²SCAN DFPT Γ-point phonons with their ground state (28 atoms, 72 k-points): 5.7 min on 16 vCPUs (Intel Xeon).", "r²SCAN single point with band energies, 3 runs (28 atoms, 18 k-points): from 11 s (bands at 17 k-points) to 42 s (bands at 99 k-points) on 16 vCPUs (Intel Xeon), summing to 92 s.", "r²SCAN single point with band energies, 2 runs (28 atoms, 18 k-points): 21 s (bands at 1 k-point) and 24 s (bands at 4 k-points) on 4 vCPUs (Intel Xeon).", "Together these used 2.4 vCPU-hours."]}}